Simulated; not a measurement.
{"step": "CuCl* → Cu* + Cl*", "covered_by": "CH3CH(CH2)CH3*, 5 in the cell, or 3.4 a nm²", "abbreviations": {"CH3CH(CH2)CH3": "isobutyl, C4H9"}, "face": "θ-CuAl₂(001)", "about": "Part of a network of reactions for the thermal atomic layer deposition of CuAl2 on itself. The slab was cut from the crystal at rev-vdW-DF2's lattice (a = 6.044, c = 4.870 Å), and is 7.1 Å thick, with its lowest 55% of atoms held and Al outermost. In rev-vdW-DF2 it had the lowest surface energy of 29 endings of 9 low-index faces that aren't polar, each in its smallest cell, at chemical potentials midway between those of the film's equilibria with its two neighbouring solids. In rev-vdW-DF2's tests of this slab with Cl, CO and an adatom, a finer k-mesh than the energies' moved an energy of adsorption by up to 0.07 eV (5.8%), a wider cell (where the site was the same) by 0.02 eV (1.8%), and more held layers by 0.10 eV (8.0%), where the percentages are of those energies' mean size. The film is taken to be this form of the crystal, though it may grow in another, or be amorphous.", "method": "Plane-wave PAW DFT in our DFT code. rev-vdW-DF2 made the structures and vibrations, from starts that learned potentials proposed, and r²SCAN+rVV10, optB88-vdW and RPBE are single points on those structures. optB88-vdW is close kin to rev-vdW-DF2, so their agreement shows little. RPBE has no dispersion, so it binds large fragments too weakly, to the slab and to each other. A star marks what is adsorbed. Energies are electronic, with no zero-point energy unless they say so. PET-MAD ran with D3 dispersion. The slab is Al64Cu24, with its lowest 48 atoms held, in a cell of 1.46 nm² by 25 Å, with a dipole correction. Its k-mesh is 3×3 for structures and 3×3 for energies, which are extrapolated from a Gaussian smearing of 0.2 eV. Each energy had a search for lower electronic states. rev-vdW-DF2's also tested for a magnet, and the other methods have spin only where it found one. In a bond or a structure the slab's atoms are marked (s) and the layer's (l), and z is from the slab's highest atom under the layer alone. Atoms count as bonded within 1.22 times the sum of their covalent radii plus 0.1 Å, and hollows of different stacking aren't told apart. Wavenumbers are with the slab held still, so by the reduced mass the stretch of a bond to one of its atoms is too low, by up to about half where that atom is much the lighter. The layer is held still too, so the stretch of a heavy atom's bond to one of its light atoms can be several times too low. The layer's copies are spectators, and whatever the equation names is added to them. Every structure has that same count, which stay whole on the slab but are arranged anew, and its energy is taken against the layer alone, as its own search arranged it, which needn't be the lowest way. What is added can squeeze the spectators into the rest of a small cell, which can cost more than on a wide face at this coverage. Only a metal atom that is added, bare or in a complex, may bond to spectators, and not if one of its ligands is their like. Any other bond to one counts as another species, and so as another step. Whether such a layer would form, or last at a process's temperature, isn't tested here. Each reactant and product is at its lowest found, in a cell of its own with the whole layer. But CuCl* was sought by landing the free molecule, so a lower form may lie behind a barrier. A path may pass through such a form, and the values still count from the given one.", "the_layer_alone_in_rev-vdW-DF2": {"copies_by_their_bonds": {"C to 1 Al": 5}, "it_rebuilds_the_face": "It moves atoms of the slab by up to about 1.0 Å."}, "search": "The learned potential PET-MAD began 18 scans and 40 guesses with the bonds half made, tried tops in 96 further arrangements of the spectators, and refined the lowest. DFT tried 3 of its lowest paths, and a lower one may exist. Moves between sites, of the spectators too, are taken to be faster than the step.", "known_errors": ["Against 15 barriers of small molecules on Ru, Rh, Ir and NiAl, derived from measurements (three are those of functionals that match molecular beams, one of them RPBE), the mean absolute error was 0.41 eV (46% of the mean size) in rev-vdW-DF2, 0.50 (55%) in r²SCAN+rVV10, 0.35 (39%) in optB88-vdW and 0.16 (18%) in RPBE. On average rev-vdW-DF2 put the 7 from the gas 0.56 eV (77%) too low, the 5 splittings on the surface 0.29 eV (31%) too low and the 3 recombinations 0.28 eV (22%) too high. In rev-vdW-DF2, 29 differences between them of over 0.2 eV (0.87 on average) were 58% off, and 86% had the right sign. So rev-vdW-DF2 missed our pass mark (0.2 eV and 25%, with differences under 50% off and 85% right in sign). RPBE met it. Trends between faces are barely tested. No measured case had a halogen, a precursor or a large ligand, or was on Mo or a silicide.", "In all 26 whole reactions that were checked against tabulated enthalpies (of metal halides, carbonyls and RuO₄), all four methods put the way from the gaseous precursor to the film too far uphill, by a mean 1.6 to 1.9 eV a molecule (47% to 57% of the mean size). Their spread doesn't show this error, and how it's shared among the steps is unknown.", "That check is of clean faces. Among spectators only two values were checked, water's binding among O on Ru and CO's barrier to burning among O on Rh (with 0.44 of a layer, against the measured 0.5), and the mean absolute error was 0.18 eV (20% of the mean size) in rev-vdW-DF2, 0.33 (37%) in r²SCAN+rVV10, 0.18 (21%) in optB88-vdW and 0.27 (30%) in RPBE. These are too few for a pass.", "A lower arrangement may exist. A fragment that is no step's reactant has seldom had such a start.", "Of 161 random states and tops on covered faces, a search twice as long from another seed found one lower by over 0.1 eV for 29 (18%), by 1.12 eV at most, and only a higher one for 25. It found one for 1 of the 2 that had none.", "In 14 random cases with no spin in the narrower cells, VASP's r²SCAN+rVV10 gave the saddles' heights over their two ends within 0.008 eV of this program's on average (1.0% of their mean size), and 0.04 eV at worst."], "outcome": "On the lowest proposed path DFT found no saddle, and its start relaxed straight to the products. The top is no stationary point: DFT relaxed it with its reacting coordinates held where PET-MAD's path was highest, and with springs on any other bond within the adsorbate that was about to part.", "top_above_the_reactants_eV": {"covered": {"r²SCAN+rVV10": 0.13, "RPBE": 0.04}}, "top_above_the_free_molecule_eV": {"covered": {"rev-vdW-DF2": -3.1, "r²SCAN+rVV10": -3.52, "optB88-vdW": -3.12, "RPBE": -2.16, "range": "1.36 eV, 46% of their mean size (0.42 eV without RPBE)", "signs": "agree"}}, "top_above_the_products_eV": {"covered": {"r²SCAN+rVV10": 0.74, "optB88-vdW": 0.85, "RPBE": 0.84}}, "reaction_energy_eV": {"covered": {"rev-vdW-DF2": -0.64, "r²SCAN+rVV10": -0.62, "optB88-vdW": -0.67, "RPBE": -0.8, "range": "0.18 eV, 26% of their mean size (0.05 eV without RPBE)", "signs": "agree"}, "clean": {"rev-vdW-DF2": 0.01, "r²SCAN+rVV10": -0.06, "optB88-vdW": -0.05, "RPBE": 0.04}}, "entrance": "PET-MAD pressed the molecule through the layer onto the slab and lifted it off in several ways, and DFT relaxed only the highest point of the lowest one or two, with the height of its centre held and springs that keep its bonds from stretching far, which can raise it. A point whose layer then moved by over 0.8 Å is passed over, so the easiest way in may be lower. It lay 6.5 Å from the slab, and at -0.84 eV against the free molecule in rev-vdW-DF2. So no clear barrier over the gas was seen, but the potential may hide one further in. The layer moved by up to 0.3 Å in that relaxation, so a point further in may lie higher.", "rates": {"about": "By transition-state theory, at kT/h over the highest in free energy of the top and the two sides, with no tunnelling, diffusion or count of equivalent paths. Where two fragments meet, a constant is per site, and is to be multiplied by both coverages. The adsorbate's atoms vibrate harmonically on a rigid slab, with imaginary modes and those under 50 cm⁻¹ raised to that, which understates the entropy of what is loosely bound. They leave out the layer's own vibrations and the entropy of its arrangements.", "°C": [200, 300, 400], "forward": {"rev-vdW-DF2_zero_point_change_to_the_top_eV": 0.0, "rev-vdW-DF2_prefactor_over_the_top_at_300_°C_per_s": "1.2e+12", "log10_rate_constant_per_s": {"rev-vdW-DF2": [10.2, 10.5, 10.7], "r²SCAN+rVV10": [10.7, 11.0, 11.1], "optB88-vdW": [10.2, 10.5, 10.7], "RPBE": [11.6, 11.7, 11.7], "range": [1.4, 1.2, 1.0], "range_without_RPBE": [0.5, 0.5, 0.4]}}, "backward": {"rev-vdW-DF2_zero_point_change_to_the_top_eV": 0.0, "rev-vdW-DF2_prefactor_over_the_top_at_300_°C_per_s": "1.5e+12", "log10_rate_constant_per_s": {"rev-vdW-DF2": [3.5, 5.0, 6.0], "r²SCAN+rVV10": [4.3, 5.6, 6.6], "optB88-vdW": [3.1, 4.7, 5.8], "RPBE": [3.2, 4.8, 5.9], "range": [1.2, 0.9, 0.8], "range_without_RPBE": [1.2, 0.9, 0.8]}}, "from_the_gas": {"about": "Of an ideal gas that is trapped at every collision, and then either leaves or takes this step, on 15 sites a nm². It assumes a free way to where the path begins, which may be a ready hole in the layer, so the real chance may be orders of magnitude lower.", "collisions_per_site_and_s_at_10_Pa": [8100.0, 7400.0, 6800.0], "log10_chance_per_collision_if_the_way_in_is_free": {"rev-vdW-DF2": [0.0, 0.0, 0.0], "r²SCAN+rVV10": [0.0, 0.0, 0.0], "optB88-vdW": [0.0, 0.0, 0.0], "RPBE": [0.0, 0.0, 0.0], "range": [0.0, 0.0, 0.0], "range_without_RPBE": [0.0, 0.0, 0.0]}}}, "in_rev-vdW-DF2": {"apart": {"CuCl*": "Cu to 4 Al and 1 Cu; Cl to 1 Al", "Cu*": "Cu to 6 Al", "Cl*": "Cl to 1 Al"}, "along_the_path": {"top": {"eV_against_the_top_on_the_structures_mesh": 0.0, "parting_Cu1–Cl2_Å": 3.0, "bonded": "Cu to 5 Al and 2 Cu; Cl to 1 Al"}, "after": {"eV_against_the_top_on_the_structures_mesh": 0.0, "parting_Cu1–Cl2_Å": 2.99, "bonded": "Cu to 5 Al and 2 Cu; Cl to 1 Al"}}, "at_the_top": {"bonds_to_the_slab_Å": {"Cu1–Al(s)": [2.4, 2.4, 2.42, 2.65, 2.82], "Cu1–Cu(s)": [2.52, 2.53], "Cl2–Al(s)": [2.2]}, "bader_charge_e": -1.99, "bader_charges_e": {"Cu1": -1.2, "Cl2": -0.79}, "work_function_eV": {"the_layer_alone": 4.15, "with_it": 4.22}, "wavenumbers_cm-1": "79 99 114 141 198 271", "to_the_nearest_spectators_Å": ["Cl2–H(l) 2.61", "Cl2–H(l) 2.73", "Cl2–H(l) 2.85"], "structure_Å": "Cu1 0.00 0.00 -1.07; Cl2 0.88 1.13 1.57; Al(s) 1.54 -0.51 -2.86; Al(s) -1.53 -1.61 -2.80; Al(s) -0.43 1.46 -2.92; Cu(s) -2.48 0.32 -1.40; Cu(s) 0.47 -2.46 -1.40; Al(s) -1.24 -1.33 0.50; Al(s) 1.80 1.79 -0.31; H(l) 2.07 3.06 2.86; H(l) 3.35 0.10 2.10; H(l) -0.94 -0.58 2.96"}}, "notes": ["On the clean face's lowest proposed path DFT found no saddle, as it only falls towards the products, so there is no top to compare."], "doubts": ["Some of these results are doubtful; see the notes after them."], "notes_on_the_results": {"doubts": ["CuCl*, with the layer, moves an atom of the slab by about 0.87 Å, so it doesn't simply lie on the face as that was cut.", "In rev-vdW-DF2 2 of 7 starts of CuCl* on the clean face didn't stay as they were. The lowest of those became Cu* + Cl*, 0.13 eV below the given state, which may be short-lived.", "Cu*, with the layer, moves an atom of the slab by about 1.19 Å, so it doesn't simply lie on the face as that was cut.", "Cu* on the clean face moves distant atoms of the slab by up to 0.63 Å, so its energy may include a change of the face itself.", "Cl*, with the layer, moves an atom of the slab by about 0.87 Å, so it doesn't simply lie on the face as that was cut.", "The top, with the layer, moves an atom of the slab by about 1.6 Å, so it doesn't simply lie on the face as that was cut.", "Another path has a saddle in rev-vdW-DF2, at +0.23 eV from this top."]}, "run_times": ["a search for a fragment's layers with the learned potential PET-MAD (218 atoms): 6,334 s on 16 vCPUs (AMD EPYC).", "anneals by molecular dynamics, and relaxations with a learned potential, and not DFT (153 atoms): 160 s on one shared H100.", "relaxations with a learned potential, and not DFT (153 atoms): 2 s on one shared H100.", "rev-vdW-DF2 relaxation of a slab in our DFT code, 5 runs (153 atoms): 159 to 558 s each on 16 vCPUs (AMD EPYC).", "rev-vdW-DF2 single point on a slab in our DFT code, with a search for lower electronic states, 4 runs (153 to 155 atoms): 48 to 446 s each on 16 vCPUs (AMD EPYC, Intel Xeon).", "a search for a fragment's poses with the learned potential PET-MAD (90 atoms): 260 s on 16 vCPUs (AMD EPYC).", "a search for a step's saddles with the learned potential PET-MAD, 2 runs (90 to 155 atoms): 930 to 3,174 s each on 16 vCPUs (AMD EPYC).", "a search for a fragment's poses among spectators with the learned potential PET-MAD (155 atoms): 3,915 s on 16 vCPUs (Intel Xeon).", "rev-vdW-DF2 search for a saddle and its ends in our DFT code, with the learned potential PET-MAD choosing the steps (155 atoms): 3,174 s on 32 vCPUs (Intel Xeon).", "r²SCAN+rVV10 single point on a slab in our DFT code, with a search for lower electronic states, 2 runs (153 to 155 atoms): 188 to 412 s each on 16 vCPUs (AMD EPYC, Intel Xeon).", "optB88-vdW single point on a slab in our DFT code, with a search for lower electronic states, 2 runs (153 to 155 atoms): 60 to 67 s each on 16 vCPUs (AMD EPYC).", "RPBE single point on a slab in our DFT code, with a search for lower electronic states, 2 runs (153 to 155 atoms): 52 to 131 s each on 16 vCPUs (AMD EPYC, Intel Xeon).", "rev-vdW-DF2 force constants of an adsorbate by finite differences in our DFT code (155 atoms): 387 s on 16 vCPUs (AMD EPYC)."]}